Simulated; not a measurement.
{"formula": "CoPt5As", "space_group": "P4/mmm", "property": "magnetic ground state among collinear orders", "method": {"name": "r²SCAN", "program": "dft", "known_error": "On metals of V to Ni other than oxides and halides in our tests, it told rightly whether a magnet has a net moment or is an antiferromagnet in 82 of 96, made strong magnets' net moments 14% too large on average, and gave moments to 13 of 22 that have no magnetic order. Its competing phases and elements may have used any of our builds. Put on one zero, their energies agreed within 0.13 meV per atom in nine of ten, but about one magnetic run in fifty ended in another state."}, "notes": ["The moments are spins alone, and a site's is that within a sphere whose radius is about 0.4 of its atom's shortest bond.", "A label such as Pt2 counts that element's sites, in the structure's order.", "The values with spin–orbit coupling rest on a further run, with no atom moved and the spins started along c. All the others leave it out.", "r²SCAN puts the magnetic metals Cr, Fe and Co too low in energy beside many of their compounds, so one that has been made can seem unstable, most of all where that element is among its competing phases.", "Plain r²SCAN's moments in the antiferromagnetic metals that we tested were about right where the measured ones are large, but 1 to 2 μB too high where those are about 2 μB or less. Plain r²SCAN also gives moments, small or large, to many metals that have no magnetic order."], "caution": "Some of these results are doubtful; see the notes after them.", "values": {"magnetic_order": "antiferromagnetic", "kind_of_order_is_decided_in_this_method": true, "net_moment_μB_per_formula_unit": 0.0, "site_moments_μB": {"Co": [2.43, -2.43], "Pt2": [0.06, -0.06, 0.0]}, "with_spin_orbit": {"sizes_of_spin_moments_μB": {"Co": 2.41}}, "without_it_on_the_same_k_points": {"sizes_of_spin_moments_μB": {"Co": 2.43}}, "list_of_orders": [{"order": "the ground state's order (spins opposed in half of the Co–Co pairs at 3.93 Å and half at 7.08 Å)", "energy_meV_per_magnetic_atom": -24}, {"order": "spins opposed in half of the Co–Co pairs at 3.93 Å and none at 7.08 Å", "energy_meV_per_magnetic_atom": -21}, {"order": "spins opposed in half of the Co–Co pairs at 3.93 Å and all at 7.08 Å", "energy_meV_per_magnetic_atom": -18.6}, {"order": "spins opposed in none of the Co–Co pairs at 3.93 Å and all at 7.08 Å", "energy_meV_per_magnetic_atom": -13.8}, {"order": "spins opposed in all of the Co–Co pairs at 3.93 Å and all at 7.08 Å", "energy_meV_per_magnetic_atom": -5.3}, {"order": "parallel spins", "energy_meV_per_magnetic_atom": 0}]}, "structure": {"cell": {"a": 3.91, "c": 7.125}, "sites": [["Co", "1a", 0, 0, 0], ["Pt", "1c", 0.5, 0.5, 0], ["Pt", "4i", 0, 0.5, 0.2743], ["As", "1d", 0.5, 0.5, 0.5]], "relaxed_in": "r²SCAN", "starting_structure": "a calculated one from the Alexandria database"}, "ground_state": {"method": "r²SCAN", "program": "dft", "energy_above_hull_meV_per_atom": 15}, "notes_on_the_results": {"notes": ["By their coarse meshes of k-points, the list's energies can be several meV off.", "Spins are opposed in half of the Co–Co pairs at 3.91 Å and in all at 5.53 Å.", "This is the lowest state found from nine collinear starts. The list's distances and energies, per Co, are from rougher runs with fewer k-points, on the structure relaxed from parallel spins. With the two compared states relaxed and with the full k-points, this state lies 25 meV per Co below parallel spins. The list leaves out further states, from +11.7 up."]}}